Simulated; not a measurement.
{"formula": "ErHP4O12", "space_group": "P2_1/c", "property": "relaxed structure and formation energy", "method": {"name": "r²SCAN", "program": "our DFT code", "known_error": "On compounds of trivalent lanthanides with 4f in the core in our tests, it missed measured volumes by 1.5% and five formation enthalpies by 0.1 eV per atom on average. Its competing phases and elements may have used any of our builds. Put on one zero, their energies agreed within 0.13 meV per atom in nine of ten, but about one magnetic run in fifty ended in another state."}, "notes": ["A learned potential took the relaxation's first steps, and DFT finished it. No distortion of lower symmetry was looked for, except any that an order of spins or orbitals brings, so the crystal may be unstable against one.", "The hull is built from a list of measured and predicted phases of these elements, in the same method. Most of those were relaxed by a learned potential and then loosely by DFT, which in a few left the potential's cell as it was.", "A label such as P1 counts that element's sites, in the structure's order.", "Our list of phases has no other structure of this formula, so none was compared.", "Er is calculated as trivalent, with its 4f electrons held in the core, so their moment and levels are left out. Its PAW file is pslibrary's, regenerated with an added f projector that was set by agreement with VASP.", "Holding 4f in the core leaves false steps in formation energy from one lanthanide to the next. In our tests against measurement, and relative to La₂O₃, the sesquioxides in plain r²SCAN are bound too weakly by 0.4 eV for each Pr, 0.25 for Nd and 0.1 for Sm, and too strongly by up to 0.1 for Tb to Er and 0.2 for Tm. Gd's and Lu's, with 4f in the valence, are 0.15 and 0.2 too weak on that scale. The steps are smaller in alloys. The energy above the hull mostly cancels these steps. A frozen 4f shell overstates the lanthanides' contraction. In our r²SCAN tests against measured cells, insulators' volumes were typically 2% too large with Pr or Nd and 1 to 2% too small with Dy to Tm, against 0.5% too large with Y, La or Lu.", "The gap in r²SCAN is usually too narrow, but the 4f levels that are left out, above all Pr's and Tb's, can really lie inside a wide gap, and make the real one narrower still."], "structure": {"cell": {"a": 13.615, "b": 7.111, "c": 9.575, "beta": 101.13}, "sites": [["Er", "4e", 0.2304, 0.0558, 0.0603], ["H", "4e", 0.2896, 0.6375, 0.9432], ["P", "4e", 0.0954, 0.1052, 0.7133], ["P", "4e", 0.1127, 0.7146, 0.794], ["P", "4e", 0.3981, 0.1528, 0.8103], ["P", "4e", 0.4009, 0.6782, 0.1248], ["O", "4e", 0.0141, 0.6786, 0.856], ["O", "4e", 0.0829, 0.6166, 0.1855], ["O", "4e", 0.1163, 0.1405, 0.8696], ["O", "4e", 0.1357, 0.5505, 0.7093], ["O", "4e", 0.1648, 0.1753, 0.6237], ["O", "4e", 0.1914, 0.7254, 0.4183], ["O", "4e", 0.3336, 0.6838, 0.6729], ["O", "4e", 0.336, 0.0806, 0.9093], ["O", "4e", 0.3584, 0.208, 0.1992], ["O", "4e", 0.3545, 0.5745, 0.9863], ["O", "4e", 0.4433, 0.5245, 0.2381], ["O", "4e", 0.4998, 0.2305, 0.9066]], "relaxed_in": "r²SCAN", "before_relaxation": {"source": "a calculated one from the Materials Project", "space_group": "P2_1/c", "cell": {"a": 13.796, "b": 7.223, "c": 9.689, "beta": 100.82}, "sites": [["Er", "4e", 0.2289, 0.0567, 0.0589], ["H", "4e", 0.2956, 0.647, 0.9364], ["P", "4e", 0.0947, 0.1034, 0.7121], ["P", "4e", 0.1134, 0.7148, 0.794], ["P", "4e", 0.3956, 0.1532, 0.8085], ["P", "4e", 0.4013, 0.6811, 0.1248], ["O", "4e", 0.015, 0.6758, 0.8556], ["O", "4e", 0.0828, 0.6176, 0.1851], ["O", "4e", 0.1171, 0.14, 0.8677], ["O", "4e", 0.1375, 0.5521, 0.7095], ["O", "4e", 0.1623, 0.1741, 0.6199], ["O", "4e", 0.1917, 0.7243, 0.417], ["O", "4e", 0.3343, 0.6824, 0.6731], ["O", "4e", 0.3364, 0.0806, 0.9108], ["O", "4e", 0.3542, 0.2085, 0.2], ["O", "4e", 0.3587, 0.5823, 0.9833], ["O", "4e", 0.4401, 0.5224, 0.2344], ["O", "4e", 0.4979, 0.2291, 0.9014]]}}, "values": {"formation_energy_eV_per_atom": -2.513, "energy_above_hull_meV_per_atom": 0, "band_gap_eV": 6.52, "gap_is_direct": false, "least_direct_gap_eV": 6.54, "density_g_per_cm3": 3.54, "volume_Å3_per_atom": 12.63, "magnetic_order_without_4f_moments": "none", "dimensions_of_bonding": 3, "is_polar": false, "nearest_neighbours_Å": {"H–O": 1.01, "P–O": 1.48, "Er–O": 2.23}, "neighbours": {"Er": "7 O at 2.23 to 2.42 Å", "H": "1 O at 1.01 Å, facing 1 O at 1.63 Å (O–H···O 163°)", "P1, P2, P3 and P4": "4 O at 1.48 to 1.62 Å", "O1, O2, O11 and O12": "2 P at 1.57 to 1.62 Å (129 to 136° apart)", "O3, O4, O5, O6, O7, O8 and O9": "1 P at 1.48 to 1.50 Å and 1 Er at 2.23 to 2.42 Å", "O10": "1 H at 1.01 Å and 1 P at 1.54 Å"}, "lowest_mixture_of_other_formulas": [{"formula": "ErP3O9", "space_group": "P2_1/m", "share_of_atoms": 0.722, "formation_energy_eV_per_atom": -2.748, "structure_is_from": "the Materials Project"}, {"formula": "HPO3", "space_group": "Pbcm", "share_of_atoms": 0.278, "formation_energy_eV_per_atom": -1.88, "structure_is_from": "our own calculations"}], "energy_above_that_mixture_meV_per_atom": -6}, "measured": ["Measured at an unlisted temperature: a = 13.637 Å, b = 7.096 Å, c = 9.574 Å and β = 100.95° (Izvestiya Akademii Nauk SSSR, Neorganicheskie Materialy 18, 1561, 1982; COD 1541079). The relaxed volume is the same. Only the cell is compared, since that entry's coordinates are uncertain.", "Measured: volume 12.63 Å³/atom (diffraction)."], "notes_on_the_results": {"notes": ["Through its 7 O, Er shares corners with 7 P. Through their 4 O, P1 to P3 each share corners with 2 Er and 2 P (P–O–P 129 to 136°). Through its 4 O, P4 shares corners with 1 Er and 2 P (P–O–P 135 to 136°).", "The formation energy is relative to hcp Er (taken without spin, though weak 5d moments would lower that metal by about 20 meV per atom in r²SCAN with 4f frozen), H₂ molecules, black P (measured enthalpies usually start from red P or else from white P, which lies higher) and O₂ molecules.", "The relaxed crystal is itself among the listed phases, one from the Materials Project, and the Materials Project or the COD lists a sample in its space group.", "No moments survive from a start with parallel spins.", "The band gap is indirect, from a point near k = (0.47, 0.41, 0.01) to Γ. The least direct gap lies at Γ. Here k is in the reciprocal axes of the conventional cell."]}, "run_times": {"relaxation_and_ground_state": ["The learned potential PET-OMat, first guess at the structure, which DFT may not use (72 atoms): 19 s on 4 vCPUs (AMD EPYC).", "Our DFT code, r²SCAN single point, 2 runs (72 atoms): 12 s (12 k-points, spin-polarised) and 26 s (50 k-points) on 16 vCPUs.", "Our DFT code, r²SCAN relaxation (72 atoms, 12 k-points, 10 steps): 49 s on 16 vCPUs (Intel Xeon).", "Our DFT code, r²SCAN single point with band energies, 2 runs (72 atoms, 12 k-points): 42 s (bands at 54 k-points) and 42 s (bands at 25 k-points) on 16 vCPUs.", "Together these used 47 vCPU-minutes."]}}